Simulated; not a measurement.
{"material": "amorphous SiO₂/largely crystalline HfO₂ with an oxide layer of 50% Al and 50% Sc", "family": "dipole layers between amorphous silica and largely crystalline hafnia", "design": {"dopant": "Sc", "codopant": "Al", "share": 50}, "added_cations_1e14_per_cm2": {"Al": 3.63, "Sc": 3.63}, "method": "Learned potentials made this structure. NEP89 quenched the two films, and PET-MAD relaxed them, and then, with every mass set to 25 u, melted the middle of the stack at 5000 K, held it at 3200 K for 4.5 ps, cooled it to 1400 K in 9 ps and then to 100 K, and relaxed it. r²SCAN at 500 eV (PAW, Γ point, dipole correction) then relaxed it for up to 12 steps, towards 0.12 eV/Å. Atoms tagged 0 stayed where the potentials put them, and those tagged 2 moved as one body. The undoped stacks' and crystalline oxides' values were calculated beforehand in the DFT code, with the same PAW files. A threshold shift is the vacuum step of a blank, which is the same stack with a layer of HfO₂, less this stack's.", "check_against_measurements": "This method missed its check: for six elements, differences between mean shifts were 0.32 V off, where 0.25 was allowed and predicting no change gives 0.44. That supports a large change's direction, and not its size. The other quantities are unchecked. Measured with Al alone, in other stacks: +40 mV for each 10¹⁴/cm² (Suarez-Segovia et al., IEEE Electron Device Letters), and +0.12 V for 0.56 nm of its oxide (Zheng et al., IEEE Transactions on Electron Devices, 2022). Measured with Sc alone, in other stacks: −0.05 V for a whole film of its oxide, with fixed charge taken out (Adachi et al., ECS Transactions 11(4), 157, 2007).", "limits": "There is no silicon channel, gate metal or fixed charge, and the layer was put at the interface by hand. The potentials have no explicit long-range electrostatics. PET-MAD's energies favour large dipoles more than r²SCAN's do, so it probably exaggerates differences between layers. The slab's free faces can set its gap. The melt's height is fixed by an assumed volume for each oxide, which the added thickness mostly repeats.", "note": "This is one small glass. Its step scatters from glass to glass by 0.6 to 1.2 V, depending on the layer, so only the mean of many is a prediction. A state's shares are as the DFT code divides it among the atoms, and another division would give other shares.", "zero_of_the_shifts": "The blank only adds HfO₂ to HfO₂, which should shift nothing, yet its vacuum step lies 0.26 ± 0.05 V from that of the stack with no layer, for an unknown cause. So the zero of these shifts is unsure by about that much, and those from the blank were mostly more negative than the measured ones. This layer's mean shift is negative from the blank and positive from the stack with no layer, so the calculation doesn't show which way it moves a threshold.", "threshold_shift_of_all_cells_V": {"mean": -0.108, "standard_error": 0.071, "cells": 127, "mean_from_the_stack_with_no_layer": 0.156}, "r2SCAN": {"vacuum_step_hafnia_less_silica_eV": -0.84, "slab_gap_eV": 3.928, "highest_filled_state_shares": {"O": 0.95, "Si": 0.01, "Hf": 0.02, "Sc": 0.02, "Al": 0.0}, "lowest_empty_state_shares": {"O": 0.25, "Si": 0.02, "Hf": 0.06, "Sc": 0.67, "Al": 0.0}, "threshold_shift_V": -0.84, "largest_force_left_eV_per_angstrom": 0.038, "dopants": {"Al": {"effective_coordination_number": 4.18, "oxygen_bond_angstrom": 1.785, "share_of_its_oxygens_on_Si": 0.53, "share_of_its_oxygens_on_Hf": 0.67}, "Sc": {"effective_coordination_number": 4.99, "oxygen_bond_angstrom": 2.103, "share_of_its_oxygens_on_Si": 0.67, "share_of_its_oxygens_on_Hf": 0.47}}, "Si_O_Si_bridges": 38, "oxygens_on_one_Si": 20, "O_O_bonds": 0}, "structure_from_the_learned_potentials": {"cell_angstrom": [10.5, 10.5, 29.0], "elements": "O O Si O O Si O Si Si O O O Si O O O O O O O O O O Si O O O O O Si Si O Si Si O O O O Si O O O O Si Si O Si Si Si O O Si Si O Si O O O Si O O O Si O Si O O Si O O O Si O O Hf O O O Hf O Hf O O O O O O Hf O O Hf O O O O O Hf O Hf O Hf O Hf O Hf Hf O Hf Hf Hf O Hf O O Hf O O Hf O Hf O Hf O O O O O O O O Hf Hf O Hf O O O O Hf O Hf O O O O Sc O O Al O O Al Al Sc Sc O O O Sc O O O O Al", "tags": "10111001000001111011110001100110010111100010001010000010110100100001101012122121121112211211112112221122221222212121212211221221111211122221121211111111111111111111", "positions_angstrom": [[7.032, 9.027, 11.479], [4.267, 9.809, 8.93], [3.731, 1.398, 11.83], [0.808, 9.847, 13.249], [2.824, 1.158, 13.171], [1.011, 0.326, 6.882], [6.202, 9.382, 7.009], [7.182, 2.576, 13.132], [4.406, 6.244, 7.351], [1.91, 1.123, 5.781], [3.037, 5.492, 7.742], [6.726, 3.792, 5.322], [10.164, 8.204, 6.77], [0.982, 6.359, 10.227], [6.149, 1.744, 14.048], [4.976, 0.32, 11.817], [9.096, 3.938, 11.253], [7.624, 4.59, 7.74], [2.29, 8.746, 10.247], [7.026, 9.016, 15.965], [8.709, 2.446, 13.648], [2.848, 0.896, 10.498], [8.337, 10.475, 8.0], [10.288, 6.881, 9.311], [7.386, 8.302, 9.048], [1.964, 4.005, 9.501], [5.363, 8.93, 13.636], [5.408, 3.419, 7.603], [9.9, 5.67, 8.305], [3.066, 7.666, 11.191], [8.086, 7.976, 15.395], [10.489, 1.35, 7.588], [3.357, 1.663, 6.308], [1.946, 5.128, 10.657], [8.288, 2.269, 6.668], [1.647, 4.433, 12.068], [3.332, 6.073, 10.713], [4.217, 5.681, 13.227], [7.569, 7.752, 10.56], [9.252, 4.658, 5.818], [2.946, 2.609, 7.589], [0.332, 9.541, 6.157], [4.562, 8.22, 11.352], [2.288, 4.052, 7.917], [7.985, 3.82, 6.35], [8.599, 2.178, 9.304], [8.018, 2.994, 10.57], [4.647, 9.438, 7.389], [2.774, 10.121, 9.486], [0.233, 6.815, 6.135], [1.908, 10.267, 8.107], [6.268, 4.406, 8.593], [8.918, 1.454, 7.906], [4.84, 5.424, 5.985], [0.443, 4.168, 16.127], [10.433, 8.205, 8.384], [8.874, 4.839, 14.323], [6.606, 3.886, 10.068], [7.622, 9.087, 7.663], [9.16, 7.343, 10.441], [4.16, 0.255, 6.536], [5.475, 5.844, 8.56], [1.61, 0.492, 14.092], [4.175, 7.852, 7.142], [10.364, 5.351, 6.773], [8.543, 8.26, 6.61], [1.026, 4.237, 6.916], [5.532, 9.321, 12.067], [8.712, 8.116, 13.877], [4.233, 2.712, 5.392], [7.27, 1.995, 11.597], [5.255, 3.833, 6.007], [6.842, 3.446, 16.198], [6.765, 0.699, 23.618], [4.228, 2.547, 19.567], [6.768, 4.199, 23.628], [1.514, 0.697, 23.619], [10.446, 1.245, 17.719], [2.81, 9.44, 23.25], [0.622, 1.708, 14.404], [6.163, 5.805, 19.229], [9.536, 2.447, 21.859], [5.344, 0.766, 19.973], [2.61, 1.474, 19.195], [1.472, 3.61, 17.261], [9.207, 7.699, 23.671], [6.814, 5.946, 21.666], [3.409, 4.603, 17.179], [5.509, 4.117, 20.075], [6.81, 9.449, 21.661], [1.475, 5.686, 19.582], [0.331, 0.533, 20.059], [1.868, 6.378, 17.769], [10.247, 5.596, 16.586], [6.814, 2.455, 21.664], [0.787, 7.638, 20.04], [8.138, 4.88, 16.269], [1.562, 5.943, 21.666], [2.812, 2.443, 23.252], [6.766, 7.7, 23.62], [6.34, 9.586, 19.632], [4.598, 2.892, 17.699], [8.062, 9.446, 23.245], [4.282, 9.442, 21.859], [0.148, 0.697, 22.145], [8.063, 2.445, 23.249], [4.877, 0.249, 16.261], [8.062, 5.946, 23.252], [2.811, 5.941, 23.254], [0.147, 7.696, 22.146], [3.956, 7.693, 23.676], [5.373, 2.217, 15.838], [3.96, 4.191, 23.678], [7.924, 9.868, 18.643], [5.396, 7.693, 22.149], [2.214, 10.392, 15.471], [4.285, 5.943, 21.866], [9.434, 10.089, 17.341], [1.514, 7.693, 23.622], [0.151, 4.196, 22.149], [0.22, 4.177, 19.91], [1.549, 9.462, 19.46], [9.207, 0.693, 23.67], [9.534, 9.447, 21.853], [4.85, 5.77, 17.819], [3.955, 0.688, 23.672], [1.565, 2.453, 21.665], [10.076, 6.244, 12.704], [2.928, 4.28, 19.33], [5.703, 7.729, 19.91], [3.345, 7.164, 14.435], [5.401, 4.195, 22.153], [4.098, 8.386, 15.838], [0.861, 2.305, 19.076], [3.193, 9.481, 18.369], [4.287, 2.446, 21.865], [1.56, 9.444, 21.662], [9.21, 4.194, 23.672], [5.396, 0.693, 22.146], [7.725, 5.578, 18.131], [0.264, 7.953, 13.461], [1.518, 4.196, 23.627], [1.308, 7.541, 15.103], [9.535, 5.946, 21.862], [6.872, 6.464, 11.324], [8.042, 6.126, 13.193], [1.057, 4.244, 14.628], [0.613, 8.918, 17.742], [9.522, 1.822, 15.064], [6.693, 4.167, 12.963], [8.89, 0.359, 15.67], [5.502, 9.373, 15.311], [0.562, 7.266, 16.785], [2.957, 4.075, 13.764], [5.333, 4.906, 11.758], [3.066, 5.598, 15.461], [9.369, 8.054, 16.388], [7.325, 6.534, 15.263], [10.211, 4.178, 12.961], [2.28, 7.593, 12.638], [9.588, 3.242, 16.194], [3.805, 3.25, 15.355], [4.134, 2.997, 11.931], [3.33, 9.824, 16.67]]}, "structure_after_r2SCAN": {"cell_angstrom": [10.5, 10.5, 29.0], "elements": "O O Si O O Si O Si Si O O O Si O O O O O O O O O O Si O O O O O Si Si O Si Si O O O O Si O O O O Si Si O Si Si Si O O Si Si O Si O O O Si O O O Si O Si O O Si O O O Si O O Hf O O O Hf O Hf O O O O O O Hf O O Hf O O O O O Hf O Hf O Hf O Hf O Hf Hf O Hf Hf Hf O Hf O O Hf O O Hf O Hf O Hf O O O O O O O O Hf Hf O Hf O O O O Hf O Hf O O O O Sc O O Al O O Al Al Sc Sc O O O Sc O O O O Al", "tags": "10111001000001111011110001100110010111100010001010000010110100100001101012122121121112211211112112221122221222212121212211221221111211122221121211111111111111111111", "positions_angstrom": [[7.142, 9.034, 11.467], [4.267, 9.809, 8.93], [3.826, 1.36, 11.803], [0.985, 9.738, 13.269], [2.983, 1.063, 13.169], [1.011, 0.326, 6.882], [6.202, 9.382, 7.009], [7.343, 2.497, 13.121], [4.406, 6.244, 7.351], [1.91, 1.123, 5.781], [3.037, 5.492, 7.742], [6.726, 3.792, 5.322], [10.164, 8.204, 6.77], [1.018, 6.357, 10.186], [6.323, 1.613, 13.991], [5.083, 0.315, 11.72], [9.144, 3.962, 11.246], [7.624, 4.59, 7.74], [2.343, 8.747, 10.277], [7.194, 8.832, 15.986], [8.877, 2.326, 13.615], [2.881, 0.902, 10.498], [8.337, 10.475, 8.0], [10.288, 6.881, 9.311], [7.386, 8.302, 9.048], [1.996, 4.002, 9.502], [5.519, 8.954, 13.595], [5.408, 3.419, 7.603], [9.9, 5.67, 8.305], [3.178, 7.667, 11.178], [8.272, 7.808, 15.421], [10.489, 1.35, 7.588], [3.357, 1.663, 6.308], [2.014, 5.156, 10.631], [8.288, 2.269, 6.668], [1.788, 4.434, 12.043], [3.398, 6.094, 10.65], [4.348, 5.621, 13.189], [7.606, 7.745, 10.558], [9.252, 4.658, 5.818], [2.946, 2.609, 7.589], [0.332, 9.541, 6.157], [4.672, 8.226, 11.316], [2.288, 4.052, 7.917], [7.985, 3.82, 6.35], [8.599, 2.178, 9.304], [8.067, 3.012, 10.564], [4.647, 9.438, 7.389], [2.782, 10.122, 9.491], [0.233, 6.815, 6.135], [1.908, 10.267, 8.107], [6.268, 4.406, 8.593], [8.918, 1.454, 7.906], [4.84, 5.424, 5.985], [0.672, 3.989, 16.094], [10.433, 8.205, 8.384], [9.078, 4.733, 14.273], [6.641, 3.884, 10.064], [7.622, 9.087, 7.663], [9.192, 7.337, 10.451], [4.16, 0.255, 6.536], [5.475, 5.844, 8.56], [1.8, 0.372, 14.106], [4.175, 7.852, 7.142], [10.364, 5.351, 6.773], [8.543, 8.26, 6.61], [1.026, 4.237, 6.916], [5.641, 9.332, 12.033], [8.881, 7.99, 13.901], [4.233, 2.712, 5.392], [7.377, 1.969, 11.573], [5.255, 3.833, 6.007], [7.11, 3.245, 16.135], [7.169, 0.429, 23.552], [4.547, 2.299, 19.507], [7.172, 3.929, 23.562], [1.918, 0.427, 23.553], [10.666, 1.108, 17.686], [3.214, 9.17, 23.184], [0.799, 1.566, 14.423], [6.463, 5.56, 19.181], [9.939, 2.177, 21.793], [5.68, 0.517, 19.902], [2.934, 1.266, 19.022], [1.728, 3.431, 17.201], [9.611, 7.429, 23.605], [7.217, 5.676, 21.6], [3.685, 4.42, 17.126], [5.849, 3.851, 20.004], [7.214, 9.179, 21.595], [1.778, 5.44, 19.518], [0.708, 0.276, 19.985], [2.118, 6.188, 17.724], [10.483, 5.414, 16.562], [7.218, 2.185, 21.598], [1.093, 7.381, 19.983], [8.368, 4.709, 16.229], [1.966, 5.673, 21.6], [3.216, 2.173, 23.186], [7.17, 7.43, 23.554], [6.673, 9.338, 19.577], [4.884, 2.705, 17.645], [8.466, 9.176, 23.179], [4.686, 9.172, 21.793], [0.552, 0.427, 22.079], [8.466, 2.175, 23.183], [5.096, 0.106, 16.243], [8.466, 5.676, 23.185], [3.215, 5.671, 23.188], [0.551, 7.426, 22.079], [4.359, 7.423, 23.61], [5.598, 2.062, 15.8], [4.364, 3.921, 23.612], [8.269, 9.672, 18.645], [5.8, 7.423, 22.082], [2.443, 10.267, 15.465], [4.688, 5.673, 21.8], [9.72, 9.932, 17.306], [1.918, 7.423, 23.555], [0.555, 3.926, 22.083], [0.544, 3.926, 19.864], [1.869, 9.196, 19.412], [9.611, 0.423, 23.604], [9.938, 9.177, 21.787], [5.146, 5.56, 17.765], [4.359, 0.418, 23.606], [1.968, 2.183, 21.599], [10.238, 6.167, 12.65], [3.242, 4.06, 19.269], [6.061, 7.474, 19.866], [3.474, 7.042, 14.436], [5.805, 3.925, 22.087], [4.307, 8.244, 15.789], [1.177, 2.085, 19.015], [3.509, 9.233, 18.334], [4.691, 2.176, 21.799], [1.964, 9.174, 21.596], [9.614, 3.924, 23.606], [5.8, 0.423, 22.08], [8.029, 5.388, 18.1], [0.417, 7.854, 13.455], [1.922, 3.926, 23.561], [1.461, 7.395, 15.082], [9.939, 5.676, 21.796], [6.937, 6.447, 11.328], [8.224, 6.02, 13.149], [1.248, 4.09, 14.578], [0.894, 8.733, 17.683], [9.683, 1.668, 15.026], [6.838, 4.09, 12.973], [9.096, 0.187, 15.651], [5.708, 9.246, 15.279], [0.776, 7.075, 16.774], [3.132, 3.969, 13.74], [5.466, 4.845, 11.777], [3.244, 5.455, 15.438], [9.557, 7.861, 16.412], [7.514, 6.368, 15.256], [10.386, 4.091, 12.916], [2.433, 7.535, 12.634], [9.806, 3.084, 16.144], [4.075, 3.154, 15.297], [4.229, 2.954, 11.931], [3.563, 9.676, 16.654]]}, "run_times": ["melt and quench of 2 cells with the learned potential PET-MAD, 64 runs (164 atoms): 2,060 to 5,225 s each on 4 vCPUs (AMD EPYC, Intel Xeon).", "r²SCAN relaxation, 128 runs (164 atoms): 98 to 963 s each on 16 vCPUs (AMD EPYC, Intel Xeon).", "HSE06 single point, 4 runs (164 atoms): 377 to 1,376 s each on 16 vCPUs (AMD EPYC, Intel Xeon)."]}